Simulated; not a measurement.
{"formula": "Nb4W5", "space_group": "I4/mmm", "property": "electric field gradients and quadrupole couplings", "method": {"name": "r²SCAN", "program": "dft", "known_error": "In our tests on 74 crystals, 83 quadrupole couplings of various elements lay typically 10% from the measured ones, and within 25% four times in five, though small ones can be far off."}, "notes": ["Spin–orbit coupling is left out, which can move the gradients at and beside W. In our tests it moved some heavy elements' by next to nothing, and Bi's in Bi₂Se₃ by over half."], "caution": "Some of these results are doubtful; see the notes after them.", "values": {"sites": null}, "structure": {"cell": {"a": 9.678, "c": 3.205}, "sites": [["Nb", "8i", 0.3279, 0, 0], ["W", "2a", 0, 0, 0], ["W", "8h", 0.334, 0.334, 0]], "relaxed_in": "r²SCAN", "starting_structure": "a calculated one from the Alexandria database"}, "ground_state": {"method": "r²SCAN", "program": "dft", "energy_above_hull_meV_per_atom": 19, "magnetic_order": "none"}, "notes_on_the_results": {"notes": ["The gradients are for atoms at rest. Vzz is the tensor's principal value of largest size, in 10²¹ V/m², and η its asymmetry. C_Q is the size of eQVzz/h, for ⁹³Nb, which has spin 9/2 and Q = −320 mb (Stone, IAEA, INDC(NDS)-0833, 2021). A site's number counts its element's sites in the structure's order. None is given as a value, since a gradient at Nb didn't settle.", "The gradient at Nb didn't settle, since its Vzz of about +0.21 changes by 0.20 on a coarser mesh of k-points.", "Vzz at other sites: W1 +4.10, W2 +7.84 (with η = 0.99, so of unsure sign).", "At another element's site that isn't called unsure, a coarser mesh of k-points may change the gradient by up to a quarter, or by 0.04 × 10²¹ V/m² where it is small."]}, "run_times": {"this_property": ["r²SCAN single point with electric field gradients (9 atoms, 2,592 k-points): 11 s on 16 vCPUs (AMD EPYC).", "r²SCAN single point with electric field gradients (9 atoms, 1,280 k-points): 27 s on 4 vCPUs (AMD EPYC).", "Together these used 4.7 vCPU-minutes."]}}